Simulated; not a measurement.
{"formula": "PbCdIn2I6", "space_group": "R3", "property": "orbital make-up of the electronic states", "method": {"name": "r²SCAN+rVV10, with Löwdin's projections of the states", "program": "our DFT code", "known_error": "In our tests on 61 crystals, our DFT code and VASP agreed within 0.05 eV on a centre and 1 point on a share nine times in ten, but another choice of orbitals often changes a share by 10 to 60% of itself, and typically moves a centre by 0.1 eV, or by 0.3 for an early metal's d and 0.7 for a metal's p."}, "notes": ["Our DFT code projects the states on free atoms' orbitals, made orthogonal by Löwdin's method, and our own script averages over energy, so counts and shares are approximate.", "A shell's centre is the mean energy of the middle 80% of its filled states, over all its element's atoms, and its marks are the means around their 10% and 90% points. Its count includes its share of the bonds, so a formally empty shell has one too.", "In our tests against measurement (in arXiv:1505.05245 and arXiv:2007.11150), r²SCAN put the d states of Zn and Cd 1.6 to 3.2 eV too high.", "Energies are from the valence-band top, and states are counted down to −17 eV. A shell may have gaps between its marks, so its centre is a mean and needn't be a level. Weight in a distant band can pull a mark far out, and the centre too.", "The shares of the highest filled and the lowest empty state are means over any states that are degenerate with them. Those within 0.3 eV can differ, since a flatter band nearby can outweigh that state.", "These states are calculated without spin–orbit coupling, which would split I 5p, In 5p and Pb 6p.", "The remaining notes are on the crystal's structure and ground state.", "Without spin–orbit coupling, the gap in r²SCAN+rVV10 of a compound of Pb, Bi or Po can be far wider than the real one, as it is in PbTe and Bi₂Te₃.", "With spin–orbit coupling a gap in r²SCAN+rVV10 is usually too narrow, so it needn't be nearer the real one than the gap without."], "caution": "Some of these results are doubtful; see the notes after them.", "values": {"filled_shells": {"Pb 6s": {"electrons_per_atom": 2.0, "centre_eV": -7.3, "lower_mark_eV": -9.5, "upper_mark_eV": -1.6}, "Pb 6p": {"electrons_per_atom": 1.6, "centre_eV": null, "lower_mark_eV": null, "upper_mark_eV": -1.6}, "Cd 4d": {"electrons_per_atom": 10.0, "centre_eV": -8.39, "lower_mark_eV": -8.5, "upper_mark_eV": -8.3}, "In 5s": {"electrons_per_atom": 2.0, "centre_eV": -2.47, "lower_mark_eV": -4.2, "upper_mark_eV": -0.1}, "In 5p": {"electrons_per_atom": 0.9, "centre_eV": null, "lower_mark_eV": null, "upper_mark_eV": -1.2}, "I 5p": {"electrons_per_atom": 5.4, "centre_eV": -1.85, "lower_mark_eV": -3.7, "upper_mark_eV": -0.6}}, "shares_within_0.3_eV_of_the_valence_band_top_percent": {"I 5p": 61, "In 5s": 34, "In 5p": 1, "Pb 6p": 1, "Pb 6s": 1, "the rest": 2}, "shares_within_0.3_eV_of_the_conduction_band_bottom_percent": {"Pb 6p": 30, "I 5p": 20, "In 5p": 2, "the rest": 48}, "shares_of_the_highest_filled_state_percent": {"I 5p": 61, "In 5s": 33, "Pb 6s": 2, "In 5p": 2, "Pb 6p": 1, "the rest": 2}, "shares_of_the_lowest_empty_state_percent": {"Pb 6p": 32, "I 5p": 18, "In 5p": 1, "the rest": 49}}, "structure": {"cell": {"a": 8.356, "c": 20.712}, "sites": [["Pb", "3a", 0, 0, 0], ["Cd", "3a", 0, 0, 0.5005], ["In", "3a", 0, 0, 0.2066], ["In", "3a", 0, 0, 0.709], ["I", "9b", 0.0234, 0.6156, 0.2555], ["I", "9b", 0.068, 0.3389, 0.0928]], "relaxed_in": "r²SCAN+rVV10", "starting_structure": "a calculated one from the Alexandria database"}, "ground_state": {"method": "r²SCAN+rVV10", "program": "our DFT code", "energy_above_hull_meV_per_atom": 76, "magnetic_order": "none"}, "notes_on_the_results": {"notes": ["Part of Pb 6p lies far down, among the s bands, which pull its lower mark down to −12.0 eV, and can pull its centre too, which comes out at −3.80 eV, so neither is given as a value.", "Part of In 5p lies far down, among the s bands, which pull its lower mark down to −12.2 eV, and can pull its centre too, which comes out at −3.46 eV, so neither is given as a value.", "The rest of the states lies in shells that aren't named, such as most elements' outer s, or in no orbital, as between the atoms. At the conduction-band bottom it is so large that the named shells are a poor description. Most metals' empty p shells aren't projected on, so their neighbours' counts and shares take in part of that weight."]}, "run_times": {"this_property": ["Our DFT code, r²SCAN+rVV10 single point with density of states (10 atoms, 4×4×4 k-mesh, 8×8×8 k-mesh for the density of states): 50 s on 16 vCPUs (Intel Xeon)."]}}